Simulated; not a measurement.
{"formula": "Mn5Ga6", "space_group": "C2/m", "property": "phonon spectrum", "method": {"name": "harmonic phonons by finite displacements in r²SCAN", "program": "The DFT code for the forces and phonopy 4.13 for the interpolation, with our own scripts for the force constants and sums", "known_error": "In our tests on crystals that r²SCAN makes magnetic metals, the highest optical frequency at Γ, without any longitudinal shift, was typically 4% from the measured one and at worst 19% (12 crystals), but it gave a stable ferromagnet (hcp Co) a large imaginary mode in two programs."}, "notes": ["The force constants are from frozen waves at 9 distinct wavevectors, on a superlattice that is at least 11 Å across.", "The k-mesh stands for a supercell 43 Å across, and not the 48 or more that we aim at in a metal, to keep within our limits on one calculation's memory and time.", "The electrons are smeared by 0.15 eV, which weakens any anomaly that comes from the Fermi surface.", "The sums over the modes are given whether or not the crystal survives to each temperature, and leave out anharmonicity, thermal expansion, the electrons' part and the spins' part.", "The k-points can move a metal's low modes far: in our tests a denser mesh raised one by half in one metal, and made a large imaginary one real in another.", "An instability that the Fermi surface causes between the calculated wavevectors could be missed, as could a weak one to a uniform strain.", "The Debye temperature is that of a Debye spectrum with the same mean frequency, and can lie far from the usual one, which rests on the sound waves.", "The dispersion's lines are in the reciprocal axes of the conventional cell, and run from Γ up to the wave that doubles the primitive cell. A point with * is interpolated, which is least sure for the lowest branches, and can make a real mode imaginary.", "Wavevectors q are in the reciprocal axes of the conventional cell.", "The remaining notes are on the crystal's structure and ground state.", "r²SCAN can give a metal moments that are too large, or that the real one lacks, and can choose the wrong order.", "r²SCAN's large moments on Mn made several metals' volumes over 5% too large in our tests."], "caution": "The crystal's structure or ground state is in some doubt; see the notes after the results.", "values": {"has_imaginary_modes": false, "highest_frequency_cm-1": 258, "optical_frequencies_at_gamma_cm-1": [86, 87, 108, 110, 116, 120, 134, 136, 142, 146, 146, 153, 159, 166, 169, 170, 173, 185, 187, 194, 197, 204, 213, 227, 227, 229, 234, 247, 247, 248], "frequencies_at_zone_boundary_cm-1": {"q = (1, 0, 0)": [46, 54, 65, 77, 99, 106, 107, 109, 121, 127, 130, 134, 135, 157, 158, 159, 162, 175, 176, 180, 182, 182, 188, 192, 194, 206, 222, 224, 231, 240, 244, 252, 253], "q = (0, 0, 1/2)": [53, 74, 90, 99, 102, 109, 110, 117, 122, 146, 146, 147, 149, 153, 154, 158, 163, 166, 168, 171, 175, 176, 183, 187, 194, 206, 217, 228, 232, 238, 249, 253, 258], "q = (1/2, 1/2, 0)": [70, 84, 89, 93, 94, 98, 108, 116, 117, 129, 130, 135, 138, 142, 147, 150, 162, 163, 171, 180, 188, 197, 201, 206, 208, 212, 218, 223, 223, 230, 233, 238, 240], "q = (1/2, 1/2, 1/2)": [73, 87, 94, 102, 107, 112, 116, 125, 128, 134, 134, 143, 145, 147, 148, 149, 157, 160, 163, 187, 187, 200, 201, 205, 208, 214, 215, 218, 225, 228, 233, 235, 240], "q = (1, 0, 1/2)": [92, 92, 94, 103, 110, 114, 119, 119, 134, 134, 137, 141, 145, 146, 147, 158, 158, 160, 163, 169, 172, 174, 192, 196, 197, 203, 218, 233, 237, 240, 248, 252, 254]}, "dispersion_cm-1": {"(ζ, 0, 0)": {"ζ = 0": [0, 0, 0, 86, 87, 108, 110, 116, 120, 134, 136, 142, 146, 146, 153, 159, 166, 169, 170, 173, 185, 187, 194, 197, 204, 213, 227, 227, 229, 234, 247, 247, 248], "ζ = 1/2*": [26, 38, 61, 70, 95, 98, 110, 112, 117, 131, 137, 139, 148, 152, 156, 163, 163, 169, 171, 178, 182, 183, 189, 196, 201, 209, 217, 230, 230, 243, 245, 245, 251], "ζ = 1": [46, 54, 65, 77, 99, 106, 107, 109, 121, 127, 130, 134, 135, 157, 158, 159, 162, 175, 176, 180, 182, 182, 188, 192, 194, 206, 222, 224, 231, 240, 244, 252, 253]}, "(0, ζ, 0)": {"ζ = 0": [0, 0, 0, 86, 87, 108, 110, 116, 120, 134, 136, 142, 146, 146, 153, 159, 166, 169, 170, 173, 185, 187, 194, 197, 204, 213, 227, 227, 229, 234, 247, 247, 248], "ζ = 1/2*": [70, 84, 86, 97, 98, 102, 104, 108, 120, 126, 130, 133, 139, 143, 150, 152, 161, 162, 178, 180, 184, 191, 201, 204, 211, 214, 218, 221, 225, 230, 231, 238, 240], "ζ = 1": [46, 54, 65, 77, 99, 106, 107, 109, 121, 127, 130, 134, 135, 157, 158, 159, 162, 175, 176, 180, 182, 182, 188, 192, 194, 206, 222, 224, 231, 240, 244, 252, 253]}, "(0, 0, ζ)": {"ζ = 0": [0, 0, 0, 86, 87, 108, 110, 116, 120, 134, 136, 142, 146, 146, 153, 159, 166, 169, 170, 173, 185, 187, 194, 197, 204, 213, 227, 227, 229, 234, 247, 247, 248], "ζ = 1/4*": [29, 54, 79, 98, 99, 100, 115, 115, 119, 122, 131, 142, 146, 151, 153, 158, 160, 164, 167, 168, 178, 184, 197, 202, 206, 216, 219, 226, 236, 238, 239, 244, 252], "ζ = 1/2": [53, 74, 90, 99, 102, 109, 110, 117, 122, 146, 146, 147, 149, 153, 154, 158, 163, 166, 168, 171, 175, 176, 183, 187, 194, 206, 217, 228, 232, 238, 249, 253, 258]}}, "density_of_states": {"bin_width_cm-1": 20, "percent_of_modes": [0, 0, 1, 3, 8, 11, 10, 16, 11, 9, 10, 12, 6]}, "mean_frequency_cm-1": 162, "mean_frequency_by_element_cm-1": {"Mn": 178, "Ga": 149}, "debye_temperature_of_the_mean_frequency_K": 311, "widest_gap_cm-1": 0, "zero_point_energy_meV_per_atom": 30.2, "vibrational_free_energy_meV_per_atom": {"50 K": 30, "100 K": 26, "200 K": 8, "298 K": -21, "600 K": -155, "1000 K": -391}, "vibrational_entropy_J_per_K_mol_atoms": {"50 K": 2.7, "100 K": 10.6, "200 K": 24.1, "298 K": 33.3, "600 K": 50.2, "1000 K": 62.8}, "isochoric_heat_capacity_J_per_K_mol_atoms": {"50 K": 6.6, "100 K": 16.1, "200 K": 22.1, "298 K": 23.6, "600 K": 24.6, "1000 K": 24.8}, "isochoric_specific_heat_at_298_K_J_per_g_K": 0.375, "mean_on_site_force_constant_N_per_m": {"Mn": 111, "Ga": 101}, "rms_displacement_along_one_axis_at_298_K_Å": {"Mn": 0.085, "Ga": 0.087}, "rms_displacement_along_one_axis_at_0_K_Å": {"Mn": 0.044, "Ga": 0.043}, "rms_displacement_by_axis_at_298_K_Å": {"Mn": {"a": 0.085, "b": 0.082, "c": 0.086}, "Ga": {"a": 0.088, "b": 0.083, "c": 0.09}}}, "structure": {"cell": {"a": 13.212, "b": 5.565, "c": 4.523, "beta": 95.93}, "sites": [["Mn", "2a", 0, 0, 0], ["Mn", "4i", 0.1647, 0, 0.6654], ["Mn", "4i", 0.334, 0, 0.3278], ["Ga", "4h", 0, 0.2606, 0.5], ["Ga", "8j", 0.1645, 0.2548, 0.1649]], "relaxed_in": "r²SCAN", "starting_structure": "a calculated one from the Alexandria database"}, "ground_state": {"method": "r²SCAN", "program": "dft", "energy_above_hull_meV_per_atom": 40, "magnetic_order": "antiferromagnetic"}, "notes_on_the_results": {"notes": ["The zone's boundary is listed only where a wave doubles the cell. The softest mode there has 56% of its kinetic energy on Ga and 44% on Mn, and moves the atoms mostly along c.", "The spectrum has no gap wider than 6 cm⁻¹.", "The forces are those of its calculated antiferromagnetic order at 0 K.", "The remaining notes are on the crystal's structure and ground state.", "The crystal's relaxation began in space group Immm with 11 atoms in the primitive cell, and didn't keep that symmetry.", "Against the structure on which the magnetic orders were first compared, the lowest one's relaxation strains the crystal by up to 13.3%."]}, "run_times": {"this_property": ["r²SCAN single point, 127 runs (spin-polarised): from 49 s (22 atoms, 192 k-points) to 11 min (44 atoms, 96 k-points) on 16 vCPUs, summing to 8.1 h.", "phonopy, phonon spectrum and thermal properties from given force constants (11 atoms): 2 s on 4 vCPUs (AMD EPYC).", "phonopy, phonon density of states from given force constants (11 atoms): 2 s on 4 vCPUs (AMD EPYC).", "phonopy, phonon dispersion from given force constants (11 atoms): 1 s on 4 vCPUs (Intel Xeon).", "Together these used 130 vCPU-hours."]}}